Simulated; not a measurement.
{"formula": "FrCuAm2S4", "space_group": "Cmcm", "property": "plasma frequency and Fermi velocity", "method": {"name": "r²SCAN+rVV10", "program": "The DFT code and BoltzTraP2 26.3.1", "known_error": "In our tests on 28 metals, its plasma frequencies missed the measured ones by 13% in the median and were mostly too high, most of all in the magnets Fe and FeSn, at 1.7 and 2.6 times the measured."}, "notes": ["BoltzTraP2 interpolated the bands from 648 irreducible k-points. The sums over the Fermi surface are at 300 K, without spin–orbit coupling. The plasma frequency is Drude's, unscreened. All electrons are taken to have one mean free path λ, which isn't calculated. Correlations that make electrons heavier are left out.", "In reality an actinide's 5f bands are much changed by spin–orbit coupling and by correlation, which are left out, so these figures are only a rough guide wherever those bands reach the Fermi level.", "These are the figures of the magnetic order that is given, and can change much with that order.", "The remaining notes are on the crystal's structure and ground state.", "Nearly all the compounds of Am and Fr from which the hull is built are copies of like elements' compounds, so a missing competing phase is likelier than usual.", "A partly filled 5f shell has several states in r²SCAN, and a calculation can end in one that is up to 0.1 eV per atom above the lowest, with another gap and another ranking of the magnetic orders. In our tests, r²SCAN's volumes for metals with moments on americium ran from 4 to 15% too large. In our tests against measurement, r²SCAN bound trivalent americium too weakly, by about 0.8 eV for each Am atom, and tetravalent by 0.4. So it can make americium divalent where it really isn't.", "The ground state's moments on americium are the spins alone, without the orbital moments that spin–orbit coupling brings. In trivalent americium, the usual kind, the orbital moment cancels the spin, so americium may really have no moment.", "DFT can miss strong correlation in the 5f bands of americium, so the real states at the Fermi level may be quite different.", "r²SCAN+rVV10 can give a metal moments that are too large, or that the real one lacks, and can choose the wrong order."], "caution": "The crystal's structure or ground state is in some doubt; see the notes after the results.", "structure": {"cell": {"a": 4.058, "b": 14.314, "c": 13.924}, "sites": [["Fr", "4c", 0, 0.1012, 0.25], ["Cu", "4c", 0, 0.8285, 0.25], ["Am", "8f", 0, 0.3662, 0.0565], ["S", "4a", 0, 0, 0], ["S", "4c", 0, 0.4092, 0.25], ["S", "8f", 0, 0.2548, 0.6082]], "relaxed_in": "r²SCAN+rVV10", "starting_structure": "a guess, made by putting other elements into another crystal's structure, with its cell estimated from like compounds, by learned potentials and a fit to DFT's volumes"}, "values": {"plasma_frequency_eV": 1.33, "rms_fermi_velocity_1e5_m_per_s": 1.65, "resistivity_times_mean_free_path_1e-16_ohm_m2": 49.8, "lowest_plasma_frequency_eV": 0.88, "highest_plasma_frequency_eV": 1.6, "resistivity_times_mean_free_path_along_best_axis_1e-16_ohm_m2": 36.4, "resistivity_times_mean_free_path_along_worst_axis_1e-16_ohm_m2": 96.7, "spin_polarisation_of_current_percent": 100}, "ground_state": {"method": "r²SCAN+rVV10", "program": "dft", "energy_above_hull_meV_per_atom": 0, "magnetic_order": "ferromagnetic"}, "notes_on_the_results": {"notes": ["The plasma frequency is 1.60 eV along a, 1.40 along c and 0.88 along b, with a root mean square of 1.33.", "The resistivity times λ is 36.4 × 10⁻¹⁶ Ω m² along a, 44.5 along c and 96.7 along b, with a harmonic mean of 49.8.", "The mean plasma frequency is 1.33 eV for the majority spin and 0.00 eV for the minority spin, which add in squares. In these sums the two spins have 0.63 and 0.00 states per eV and atom. With one relaxation time, the current's spin polarisation is 100%, in favour of the majority spin.", "The remaining notes are on the crystal's structure and ground state.", "Spin–orbit coupling takes the ground state's density of states at the Fermi level from 0.63 to 0.82 per eV per atom. So large a change may come from a sharp peak, and is then unreliable."]}, "run_times": {"this_property": ["r²SCAN+rVV10 single point with band energies, 8 runs (16 atoms, 240 k-points, spin-polarised): from 1.9 min (bands at 50 k-points) to 13 min (bands at 320 k-points) on 16 vCPUs (Intel Xeon), summing to 50 min.", "BoltzTraP2, band interpolation and Boltzmann transport, 4 runs (16 atoms, 15 bands): from 3 s (258 irreducible k-points) to 8 s (648 irreducible k-points) on 4 vCPUs (AMD EPYC), summing to 20 s.", "Together these used 13 vCPU-hours."]}}